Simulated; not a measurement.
{"material": "Re on 3C-SiC(110)", "family": "contacts to silicon carbide", "design": {"semiconductor": "3C-SiC", "face": "(110)", "contact": "Re"}, "name": "Re on 3C-SiC(110)", "semiconductor": "3C-SiC", "semiconductor_face": "(110)", "contact": "Re", "contact_structure": "hcp", "contact_space_group": "P6_3/mmc", "spin": "none, so any magnetic order is left out", "terminating_element": null, "segregated_element": null, "method": "Periodic cells of alternating semiconductor and contact, each with two interfaces and its own orientation of the contact, which takes the strain. The learned potential PET-MAD chose each cell's endings and arrangement. Our DFT code then relaxed all but the semiconductor's middle in r²SCAN (PAW, 480 eV). A barrier joins r²SCAN's Fermi level to the bulk's HSE06 band edges through the electrostatic potential in that middle, with spin–orbit coupling in the valence edge. It and the interface energy are means of the cell's two interfaces. The interface energy is against the bulk semiconductor and the strained contact, whose strain energy is the learned potential's, at the chemical potentials given, which are in the middle of any range that is left free, and against the pure element for any added atoms. That with no reservoir has each cell at the potentials that favour it least, of those that the two crystals allow. A relaxation has settled once its forces are under 0.12 eV/Å and the next step promises under 0.03 eV, or once they are under 0.35 eV/Å and two steps have gained under 0.03 eV.", "check_against_measurements": {"summary": "This method failed its comparison with measurements on such contacts. Against 8 published barriers of cleanly laid or reacted contacts on bare 6H-SiC, it was 0.39 eV off (root mean square), and 0.18 eV too high on average. Seven more, on oxygen-covered 3C-SiC, were 0.71 eV too low. Over all 15, the difference between two contacts was 0.51 eV off, which is worse than the 0.41 eV of predicting none, and had the right sign in only 12 of 23 pairs that differ by 0.2 eV or more. Most compounds, and interface energies, are unchecked. The calculated gaps are 0.11 to 0.14 eV under the measured ones in Hara's thesis (Kyoto University). So these values are this method's, and aren't known to be a real contact's.", "properties": {}}, "notes": ["every interface is clean and at 0 K; the search lets the outer 3 to 4 Å of each crystal mix, which for a reactive metal can take up most or all of the contact, as that may be only 11 Å thick", "the search is short and can miss the lowest arrangement, and the barriers have no image lowering or band bending", "the k-mesh is shifted to leave out the zone's centre, so states at a band's very edge aren't sampled; a negative barrier means that the Fermi level lies in the band, and its size is rough", "VASP supplied the band edges' small steps from the k-mesh to the true extrema, and the spin–orbit shift"], "electron_barrier_eV": 0.48, "hole_barrier_eV": 1.74, "hse06_band_gap_eV": 2.22, "interface_energy_J_per_m2": 2.65, "interface_energy_with_no_reservoir_J_per_m2": 2.67, "values_are": "means over the cells", "cells_without_a_result": 0, "barrier_standard_error_eV": 0.14, "barrier_standard_error_is": "from the 0.27 eV by which such a contact's cells usually scatter", "chemical_potentials_against_the_elements_eV": {"Si": -0.36, "C": -0.36, "Re": 0.0}, "cells": [{"contact_face": "(0001)", "contact_strains_percent": [5.6, -3.7], "area_angstrom2": 67.0, "formula": "C60Re70Si60", "electron_barrier_eV": 0.62, "hole_barrier_eV": 1.61, "interface_energy_J_per_m2": 2.66, "k_mesh": [6, 2, 1], "largest_force_eV_per_angstrom": 0.061, "relaxation_settled": true, "thickest_mixed_layer_angstrom": 0.0, "contact_atoms": 70, "contact_atoms_over_3.6_angstrom_from_the_semiconductors": 50, "structure_from_the_learned_potential": {"lattice_angstrom": [[3.079, 4.354, 0.0], [-9.236, 8.707, 0.0], [-3.075, -0.019, 34.254]], "species": ["Re", "Re", "Re", "Re", "Re", "Re", "Re", "Re", "Re", "Re", "Re", "Re", "Re", "Re", "Re", "Re", "Re", "Re", "Re", "Re", "C", "C", "Si", "Si", "Si", "Si", "Si", "C", "C", "C", "Si", "Si", "C", "Si", "C", "C", "C", "C", "Si", "Si", "Si", "C", "Si", "C", "Si", "C", "Si", "C", "Si", "C", "Si", "C", "Si", "C", "Si", "C", "Si", "C", "Si", "C", "Si", "C", "Si", "C", "Si", "C", "Si", "C", "Si", "C", "Si", "C", "Si", "C", "Si", "C", "Si", "C", "Si", "C", "Si", "C", "Si", "C", "Si", "C", "Si", "C", "Si", "C", "Si", "C", "Si", "C", "Si", "C", "Si", "C", "Si", "C", "Si", "C", "Si", "C", "Si", "C", "Si", "C", "Si", "C", "Si", "C", "Si", "C", "Si", "C", "Si", "C", "Si", "C", "Si", "Si", "C", "C", "C", "C", "Si", "C", "Si", "Si", "C", "C", "C", "Si", "Si", "Si", "Si", "Si", "C", "C", "Re", "Re", "Re", "Re", "Re", "Re", "Re", "Re", "Re", "Re", "Re", "Re", "Re", "Re", "Re", "Re", "Re", "Re", "Re", "Re", "Re", "Re", "Re", "Re", "Re", "Re", "Re", "Re", "Re", "Re", "Re", "Re", "Re", "Re", "Re", "Re", "Re", "Re", "Re", "Re", "Re", "Re", "Re", "Re", "Re", "Re", "Re", "Re", "Re", "Re"], "cartesian_positions_angstrom": [[0.274, 4.732, -12.825], [-2.551, 5.225, -12.78], [-0.026, -0.013, -12.725], [-5.256, 5.73, -12.694], [-6.485, 8.334, -12.644], [-1.025, 7.462, -12.642], [1.455, 2.222, -12.61], [-1.34, 2.641, -12.627], [-4.967, 10.498, -12.603], [-3.762, 7.961, -12.585], [-1.036, 5.665, -10.7], [1.679, 5.333, -10.629], [-7.856, 9.326, -10.554], [-3.643, 6.29, -10.54], [-6.484, 6.685, -10.521], [-6.272, 11.532, -10.485], [-2.274, 8.535, -10.458], [-2.689, 3.638, -10.444], [0.117, 3.241, -10.426], [-5.118, 8.896, -10.374], [-3.056, 7.582, -8.571], [-6.128, 7.652, -8.511], [-1.467, 6.535, -8.45], [-1.504, 2.213, -8.445], [-4.662, 10.889, -8.423], [1.544, 2.206, -8.412], [-4.67, 6.505, -8.397], [-6.145, 11.969, -8.379], [-3.031, 3.282, -8.376], [0.036, 3.26, -8.334], [-3.095, 8.661, -6.988], [-6.168, 8.7, -6.968], [-4.609, 9.76, -6.936], [-0.006, 0.016, -6.936], [-4.636, 5.4, -6.92], [-1.536, 5.449, -6.908], [-7.688, 9.77, -6.918], [1.548, 5.44, -6.907], [0.007, 4.381, -6.915], [-3.06, 4.366, -6.922], [-4.618, 10.879, -5.391], [-6.159, 7.617, -5.411], [-1.534, 6.54, -5.384], [-3.076, 3.274, -5.376], [-4.628, 6.52, -5.388], [-3.088, 7.61, -5.413], [-7.694, 10.891, -5.383], [-6.152, 11.972, -5.392], [-1.533, 2.19, -5.38], [0.005, 3.273, -5.374], [-6.157, 8.708, -3.848], [-4.618, 9.796, -3.848], [-3.079, 4.354, -3.848], [-1.539, 5.442, -3.848], [-3.079, 8.708, -3.848], [-4.618, 5.442, -3.848], [-9.236, 8.708, -3.848], [-7.696, 9.796, -3.848], [0.0, 4.354, -3.848], [1.539, 5.442, -3.848], [-4.618, 10.884, -2.309], [-6.157, 7.619, -2.309], [-1.539, 6.531, -2.309], [-3.079, 3.265, -2.309], [-4.618, 6.531, -2.309], [-3.079, 7.619, -2.309], [-7.696, 10.884, -2.309], [-6.157, 11.973, -2.309], [-1.539, 2.177, -2.309], [0.0, 3.265, -2.309], [-6.157, 8.708, -0.77], [-4.618, 9.796, -0.77], [-3.079, 4.354, -0.77], [-1.539, 5.442, -0.77], [-3.079, 8.708, -0.77], [-4.618, 5.442, -0.77], [-9.236, 8.708, -0.77], [-7.696, 9.796, -0.77], [0.0, 4.354, -0.77], [1.539, 5.442, -0.77], [-4.618, 10.884, 0.77], [-6.157, 7.619, 0.77], [-1.539, 6.531, 0.77], [-3.079, 3.265, 0.77], [-4.618, 6.531, 0.77], [-3.079, 7.619, 0.77], [-7.696, 10.884, 0.77], [-6.157, 11.973, 0.77], [-1.539, 2.177, 0.77], [0.0, 3.265, 0.77], [-6.157, 8.708, 2.309], [-4.618, 9.796, 2.309], [-3.079, 4.354, 2.309], [-1.539, 5.442, 2.309], [-3.079, 8.708, 2.309], [-4.618, 5.442, 2.309], [-9.236, 8.708, 2.309], [-7.696, 9.796, 2.309], [0.0, 4.354, 2.309], [1.539, 5.442, 2.309], [-4.618, 10.884, 3.848], [-6.157, 7.619, 3.848], [-1.539, 6.531, 3.848], [-3.079, 3.265, 3.848], [-4.618, 6.531, 3.848], [-3.079, 7.619, 3.848], [-7.696, 10.884, 3.848], [-6.157, 11.973, 3.848], [-1.539, 2.177, 3.848], [0.0, 3.265, 3.848], [-6.168, 8.695, 5.389], [-4.627, 9.786, 5.413], [-3.073, 4.366, 5.381], [-1.535, 5.449, 5.373], [-3.073, 8.716, 5.384], [-4.616, 5.45, 5.375], [-9.235, 8.701, 5.391], [-7.697, 9.792, 5.41], [0.002, 4.361, 5.382], [1.546, 5.441, 5.392], [-1.533, 6.556, 6.914], [-4.599, 6.54, 6.923], [-3.071, 3.262, 6.906], [-3.076, 7.625, 6.908], [-6.176, 7.573, 6.92], [0.01, 3.241, 6.915], [-1.545, 2.194, 6.935], [-6.148, 11.936, 6.935], [1.53, 2.168, 6.967], [-4.634, 10.835, 6.988], [-1.503, 5.432, 8.33], [-4.571, 5.455, 8.375], [1.554, 5.444, 8.383], [-6.21, 8.679, 8.396], [0.007, 4.386, 8.407], [3.035, 4.36, 8.42], [-3.043, 4.388, 8.444], [-3.007, 8.708, 8.452], [-7.668, 9.828, 8.511], [-4.599, 9.754, 8.573], [-6.653, 11.063, 10.375], [-1.427, 5.4, 10.423], [-4.229, 5.805, 10.444], [-3.816, 10.693, 10.466], [1.424, 4.969, 10.482], [-8.019, 8.844, 10.515], [-5.183, 8.445, 10.54], [-0.166, 2.775, 10.547], [-2.939, 3.14, 10.628], [-2.574, 7.834, 10.702], [-5.3, 10.117, 12.585], [-0.084, 4.372, 12.605], [2.734, 3.944, 12.604], [-2.88, 4.794, 12.623], [-2.563, 9.622, 12.642], [1.208, 1.785, 12.631], [-6.793, 7.889, 12.69], [-1.567, 2.14, 12.714], [-4.088, 7.382, 12.776], [-1.267, 6.885, 12.817], [-3.821, 10.638, 14.909], [-5.356, 8.503, 14.911], [-8.138, 8.898, 14.884], [-6.579, 11.067, 14.907], [-0.106, 2.77, 14.902], [-2.88, 3.203, 14.922], [1.413, 4.924, 14.906], [-1.354, 5.328, 14.954], [-4.126, 5.792, 14.943], [-2.588, 8.016, 14.913], [-2.531, 9.608, 17.159], [-4.069, 7.431, 17.092], [-6.82, 7.886, 17.089], [-5.281, 10.064, 17.162], [1.194, 1.769, 17.109], [-1.579, 2.176, 17.082], [2.735, 3.944, 17.14], [-0.038, 4.352, 17.166], [-2.835, 4.795, 17.177], [-1.296, 6.973, 17.071], [-3.816, 10.681, 19.344], [-5.358, 8.46, 19.346], [-8.116, 8.891, 19.346], [-6.598, 11.074, 19.369], [-0.125, 2.749, 19.346], [-2.892, 3.152, 19.298], [1.437, 4.95, 19.348], [-1.338, 5.381, 19.328], [-4.127, 5.839, 19.339], [-2.586, 7.969, 19.314]]}, "structure_relaxed_in_r2scan": {"lattice_angstrom": [[3.079, 4.354, 0.0], [-9.236, 8.707, 0.0], [-3.078, 0.012, 34.245]], "species": ["Re", "Re", "Re", "Re", "Re", "Re", "Re", "Re", "Re", "Re", "Re", "Re", "Re", "Re", "Re", "Re", "Re", "Re", "Re", "Re", "C", "C", "Si", "Si", "Si", "Si", "Si", "C", "C", "C", "Si", "Si", "C", "Si", "C", "C", "C", "C", "Si", "Si", "Si", "C", "Si", "C", "Si", "C", "Si", "C", "Si", "C", "Si", "C", "Si", "C", "Si", "C", "Si", "C", "Si", "C", "Si", "C", "Si", "C", "Si", "C", "Si", "C", "Si", "C", "Si", "C", "Si", "C", "Si", "C", "Si", "C", "Si", "C", "Si", "C", "Si", "C", "Si", "C", "Si", "C", "Si", "C", "Si", "C", "Si", "C", "Si", "C", "Si", "C", "Si", "C", "Si", "C", "Si", "C", "Si", "C", "Si", "C", "Si", "C", "Si", "C", "Si", "C", "Si", "C", "Si", "C", "Si", "C", "Si", "Si", "C", "C", "C", "C", "Si", "C", "Si", "Si", "C", "C", "C", "Si", "Si", "Si", "Si", "Si", "C", "C", "Re", "Re", "Re", "Re", "Re", "Re", "Re", "Re", "Re", "Re", "Re", "Re", "Re", "Re", "Re", "Re", "Re", "Re", "Re", "Re", "Re", "Re", "Re", "Re", "Re", "Re", "Re", "Re", "Re", "Re", "Re", "Re", "Re", "Re", "Re", "Re", "Re", "Re", "Re", "Re", "Re", "Re", "Re", "Re", "Re", "Re", "Re", "Re", "Re", "Re"], "cartesian_positions_angstrom": [[0.215, 4.652, -12.813], [-2.588, 5.214, -12.751], [-0.073, -0.101, -12.734], [-5.3, 5.651, -12.684], [-6.481, 8.249, -12.627], [-0.992, 7.383, -12.679], [1.463, 2.105, -12.605], [-1.345, 2.576, -12.637], [-4.994, 10.432, -12.598], [-3.762, 7.863, -12.588], [-1.058, 5.594, -10.684], [1.64, 5.262, -10.645], [-7.842, 9.226, -10.567], [-3.684, 6.241, -10.562], [-6.499, 6.612, -10.526], [-6.281, 11.504, -10.493], [-2.256, 8.424, -10.492], [-2.708, 3.609, -10.446], [0.119, 3.144, -10.424], [-5.102, 8.832, -10.362], [-3.059, 7.57, -8.583], [-6.135, 7.628, -8.52], [-1.449, 6.54, -8.46], [-1.505, 2.233, -8.429], [-4.67, 10.878, -8.416], [1.545, 2.209, -8.396], [-4.672, 6.508, -8.393], [-6.144, 11.94, -8.367], [-3.024, 3.278, -8.362], [0.042, 3.247, -8.32], [-3.091, 8.66, -6.983], [-6.172, 8.688, -6.963], [-4.614, 9.749, -6.93], [-0.005, 0.003, -6.932], [-4.637, 5.403, -6.915], [-1.534, 5.457, -6.906], [-7.691, 9.76, -6.918], [1.552, 5.436, -6.916], [0.006, 4.382, -6.911], [-3.053, 4.373, -6.918], [-4.622, 10.875, -5.389], [-6.163, 7.611, -5.405], [-1.533, 6.542, -5.385], [-3.076, 3.276, -5.376], [-4.631, 6.52, -5.384], [-3.09, 7.608, -5.409], [-7.695, 10.89, -5.386], [-6.154, 11.969, -5.387], [-1.534, 2.194, -5.385], [0.006, 3.274, -5.375], [-6.157, 8.708, -3.848], [-4.618, 9.796, -3.848], [-3.079, 4.354, -3.848], [-1.539, 5.442, -3.848], [-3.079, 8.708, -3.848], [-4.618, 5.442, -3.848], [-9.236, 8.708, -3.848], [-7.696, 9.796, -3.848], [0.0, 4.354, -3.848], [1.539, 5.442, -3.848], [-4.618, 10.884, -2.309], [-6.157, 7.619, -2.309], [-1.539, 6.531, -2.309], [-3.079, 3.265, -2.309], [-4.618, 6.531, -2.309], [-3.079, 7.619, -2.309], [-7.696, 10.884, -2.309], [-6.157, 11.973, -2.309], [-1.539, 2.177, -2.309], [0.0, 3.265, -2.309], [-6.157, 8.708, -0.77], [-4.618, 9.796, -0.77], [-3.079, 4.354, -0.77], [-1.539, 5.442, -0.77], [-3.079, 8.708, -0.77], [-4.618, 5.442, -0.77], [-9.236, 8.708, -0.77], [-7.696, 9.796, -0.77], [0.0, 4.354, -0.77], [1.539, 5.442, -0.77], [-4.618, 10.884, 0.77], [-6.157, 7.619, 0.77], [-1.539, 6.531, 0.77], [-3.079, 3.265, 0.77], [-4.618, 6.531, 0.77], [-3.079, 7.619, 0.77], [-7.696, 10.884, 0.77], [-6.157, 11.973, 0.77], [-1.539, 2.177, 0.77], [0.0, 3.265, 0.77], [-6.157, 8.708, 2.309], [-4.618, 9.796, 2.309], [-3.079, 4.354, 2.309], [-1.539, 5.442, 2.309], [-3.079, 8.708, 2.309], [-4.618, 5.442, 2.309], [-9.236, 8.708, 2.309], [-7.696, 9.796, 2.309], [0.0, 4.354, 2.309], [1.539, 5.442, 2.309], [-4.618, 10.884, 3.848], [-6.157, 7.619, 3.848], [-1.539, 6.531, 3.848], [-3.079, 3.265, 3.848], [-4.618, 6.531, 3.848], [-3.079, 7.619, 3.848], [-7.696, 10.884, 3.848], [-6.157, 11.973, 3.848], [-1.539, 2.177, 3.848], [0.0, 3.265, 3.848], [-6.169, 8.698, 5.384], [-4.628, 9.785, 5.409], [-3.072, 4.371, 5.385], [-1.532, 5.451, 5.375], [-3.071, 8.719, 5.385], [-4.614, 5.453, 5.375], [-9.24, 8.699, 5.389], [-7.702, 9.788, 5.405], [0.002, 4.359, 5.386], [1.542, 5.439, 5.387], [-1.532, 6.559, 6.912], [-4.59, 6.551, 6.918], [-3.065, 3.26, 6.916], [-3.072, 7.635, 6.906], [-6.174, 7.58, 6.915], [0.007, 3.23, 6.919], [-1.543, 2.181, 6.932], [-6.152, 11.926, 6.93], [1.526, 2.158, 6.962], [-4.629, 10.838, 6.983], [-1.496, 5.425, 8.321], [-4.561, 5.456, 8.362], [1.554, 5.411, 8.368], [-6.21, 8.686, 8.393], [0.007, 4.388, 8.397], [3.028, 4.349, 8.416], [-3.042, 4.41, 8.429], [-2.987, 8.718, 8.459], [-7.673, 9.806, 8.52], [-4.595, 9.748, 8.582], [-6.638, 11.014, 10.361], [-1.419, 5.332, 10.427], [-4.244, 5.794, 10.445], [-3.795, 10.608, 10.492], [1.416, 4.976, 10.494], [-8.038, 8.797, 10.528], [-5.222, 8.425, 10.562], [-0.147, 2.701, 10.565], [-2.977, 3.09, 10.644], [-2.597, 7.781, 10.687], [-5.3, 10.048, 12.588], [-0.077, 4.29, 12.605], [2.703, 3.909, 12.599], [-2.884, 4.76, 12.635], [-2.532, 9.571, 12.68], [1.215, 1.728, 12.627], [-6.839, 7.837, 12.684], [-1.612, 2.084, 12.733], [-4.127, 7.4, 12.752], [-1.325, 6.838, 12.816], [-3.796, 10.592, 14.929], [-5.318, 8.44, 14.916], [-8.105, 8.833, 14.898], [-6.558, 11.003, 14.906], [-0.075, 2.703, 14.914], [-2.833, 3.167, 14.922], [1.433, 4.859, 14.91], [-1.324, 5.291, 14.964], [-4.104, 5.785, 14.935], [-2.522, 7.984, 14.943], [-2.571, 9.574, 17.16], [-4.11, 7.397, 17.086], [-6.861, 7.847, 17.096], [-5.323, 10.024, 17.15], [1.158, 1.719, 17.113], [-1.619, 2.13, 17.058], [2.698, 3.896, 17.132], [-0.08, 4.306, 17.187], [-2.88, 4.743, 17.182], [-1.341, 6.919, 17.063], [-3.779, 10.618, 19.33], [-5.335, 8.417, 19.316], [-8.097, 8.828, 19.34], [-6.566, 11.011, 19.347], [-0.105, 2.684, 19.335], [-2.864, 3.116, 19.28], [1.464, 4.882, 19.331], [-1.294, 5.346, 19.324], [-4.061, 5.808, 19.301], [-2.565, 7.963, 19.31]]}}, {"contact_face": "(0001)", "contact_strains_percent": [5.6, -3.7], "area_angstrom2": 67.0, "formula": "C80Re60Si80", "electron_barrier_eV": 0.67, "hole_barrier_eV": 1.55, "interface_energy_J_per_m2": 2.75, "k_mesh": [4, 4, 1], "largest_force_eV_per_angstrom": 0.069, "relaxation_settled": true, "thickest_mixed_layer_angstrom": 0.0, "contact_atoms": 60, "contact_atoms_over_3.6_angstrom_from_the_semiconductors": 40, "structure_from_the_learned_potential": {"lattice_angstrom": [[-6.157, 4.354, 0.0], [-3.079, -8.707, 0.0], [-0.398, -3.207, 38.164]], "species": ["Re", "Re", "Re", "Re", "Re", "Re", "Re", "Re", "Re", "Re", "Re", "Re", "Re", "Re", "Re", "Re", "Re", "Re", "Re", "Re", "C", "C", "Si", "C", "C", "Si", "Si", "Si", "Si", "C", "Si", "Si", "Si", "C", "Si", "C", "Si", "C", "C", "C", "C", "C", "Si", "Si", "C", "C", "Si", "Si", "C", "Si", "C", "C", "Si", "Si", "C", "Si", "C", "C", "Si", "Si", "Si", "C", "Si", "C", "Si", "C", "Si", "C", "Si", "C", "Si", "C", "Si", "C", "Si", "C", "Si", "C", "Si", "C", "Si", "C", "Si", "C", "Si", "C", "Si", "C", "Si", "C", "Si", "C", "Si", "C", "Si", "C", "Si", "C", "Si", "C", "Si", "C", "Si", "C", "Si", "C", "Si", "C", "Si", "C", "Si", "C", "Si", "C", "Si", "C", "Si", "C", "Si", "C", "Si", "C", "Si", "C", "Si", "C", "Si", "C", "Si", "C", "Si", "C", "Si", "C", "Si", "C", "Si", "C", "Si", "C", "Si", "C", "Si", "C", "Si", "Si", "C", "Si", "C", "C", "Si", "C", "Si", "C", "Si", "C", "Si", "Si", "C", "C", "C", "C", "Si", "C", "C", "Si", "Si", "C", "Si", "Si", "C", "Si", "Si", "Si", "Si", "C", "C", "Si", "C", "C", "Re", "Re", "Re", "Re", "Re", "Re", "Re", "Re", "Re", "Re", "Re", "Re", "Re", "Re", "Re", "Re", "Re", "Re", "Re", "Re", "Re", "Re", "Re", "Re", "Re", "Re", "Re", "Re", "Re", "Re", "Re", "Re", "Re", "Re", "Re", "Re", "Re", "Re", "Re", "Re"], "cartesian_positions_angstrom": [[-5.604, -6.785, -15.815], [-3.484, -5.036, -15.802], [-6.34, -4.15, -15.794], [-1.99, -0.729, -15.758], [-4.738, 0.12, -15.766], [-5.303, 2.803, -15.766], [-2.857, -7.691, -15.761], [-1.392, -3.331, -15.678], [-6.87, -1.552, -15.661], [-4.127, -2.488, -15.575], [-4.126, 1.577, -13.741], [-5.269, -5.194, -13.729], [-0.666, -1.757, -13.68], [-1.412, 0.842, -13.677], [-2.475, -6.157, -13.68], [-3.428, -0.933, -13.571], [-6.262, -0.013, -13.501], [-5.83, -2.586, -13.465], [-2.959, -3.659, -13.358], [-7.844, -4.474, -13.209], [-3.029, -5.382, -11.613], [-6.114, -1.161, -11.591], [-4.614, -6.482, -11.604], [-6.152, 3.28, -11.594], [-6.247, -5.386, -11.606], [-1.685, -2.204, -11.514], [-7.642, -2.213, -11.473], [-4.677, 2.142, -11.465], [-4.494, -2.206, -11.445], [-3.099, -1.038, -11.422], [-0.044, 0.013, -10.066], [-6.137, -0.046, -10.051], [-3.038, -4.37, -10.042], [-4.63, -7.562, -10.032], [-6.165, -4.352, -10.036], [-1.502, -3.293, -10.005], [-3.079, 0.052, -9.994], [-7.718, -3.291, -9.978], [-4.596, -3.321, -9.969], [-4.641, 1.069, -9.957], [-6.175, 3.285, -8.496], [-6.151, -1.109, -8.487], [-4.617, -6.505, -8.474], [-1.534, -2.179, -8.47], [-3.066, -5.443, -8.482], [-6.167, -5.437, -8.485], [-4.602, -2.187, -8.457], [-4.637, 2.193, -8.455], [-3.069, -1.081, -8.464], [-7.698, -2.185, -8.452], [-4.62, -7.608, -6.939], [-1.535, -3.268, -6.933], [-6.155, -0.004, -6.941], [-3.086, -8.701, -6.939], [-4.623, 1.093, -6.927], [-3.074, -4.354, -6.935], [-7.698, -3.268, -6.921], [-4.615, -3.269, -6.921], [-6.158, -4.354, -6.932], [-3.078, 0.005, -6.928], [-4.616, -2.177, -5.386], [-6.159, -5.442, -5.391], [-4.621, 2.178, -5.387], [-6.157, -1.089, -5.394], [-1.539, -2.178, -5.391], [-3.077, -5.442, -5.392], [-4.618, -6.529, -5.39], [-3.077, -1.086, -5.388], [-7.696, -2.178, -5.385], [-6.16, 3.269, -5.395], [-3.079, 0.0, -3.848], [-4.618, -3.265, -3.848], [-6.157, -4.354, -3.848], [-4.618, 1.088, -3.848], [0.0, 0.0, -3.848], [-1.539, -3.265, -3.848], [-3.079, -4.354, -3.848], [-1.539, 1.088, -3.848], [-6.157, 0.0, -3.848], [-7.696, -3.265, -3.848], [-4.618, -6.531, -2.309], [-3.079, -1.088, -2.309], [-4.618, -2.177, -2.309], [-6.157, -5.442, -2.309], [-7.696, -2.177, -2.309], [-6.157, 3.265, -2.309], [-1.539, -2.177, -2.309], [-3.079, -5.442, -2.309], [-4.618, 2.177, -2.309], [-6.157, -1.088, -2.309], [-3.079, -4.354, -0.77], [-1.539, 1.088, -0.77], [-3.079, 0.0, -0.77], [-4.618, -3.265, -0.77], [-6.157, 0.0, -0.77], [-7.696, -3.265, -0.77], [0.0, 0.0, -0.77], [-1.539, -3.265, -0.77], [-6.157, -4.354, -0.77], [-4.618, 1.088, -0.77], [-1.539, -2.177, 0.77], [-3.079, -5.442, 0.77], [-4.618, -6.531, 0.77], [-3.079, -1.088, 0.77], [-4.618, 2.177, 0.77], [-6.157, -1.088, 0.77], [-7.696, -2.177, 0.77], [-6.157, 3.265, 0.77], [-4.618, -2.177, 0.77], [-6.157, -5.442, 0.77], [0.0, 0.0, 2.309], [-1.539, -3.265, 2.309], [-3.079, -4.354, 2.309], [-1.539, 1.088, 2.309], [-6.157, -4.354, 2.309], [-4.618, 1.088, 2.309], [-6.157, 0.0, 2.309], [-7.696, -3.265, 2.309], [-3.079, 0.0, 2.309], [-4.618, -3.265, 2.309], [-7.696, -2.177, 3.848], [-6.157, 3.265, 3.848], [-1.539, -2.177, 3.848], [-3.079, -5.442, 3.848], [-4.618, -2.177, 3.848], [-6.157, -5.442, 3.848], [-4.618, 2.177, 3.848], [-6.157, -1.088, 3.848], [-4.618, -6.531, 3.848], [-3.079, -1.088, 3.848], [-6.161, 0.001, 5.391], [-7.697, -3.265, 5.394], [0.001, -0.002, 5.387], [-1.542, -3.262, 5.397], [-3.078, 0.001, 5.39], [-4.618, -3.262, 5.385], [-6.156, -4.353, 5.383], [-4.619, 1.087, 5.389], [-3.079, -4.354, 5.391], [-1.537, 1.088, 5.39], [-4.617, -2.171, 6.923], [-6.155, -5.448, 6.914], [-4.618, 2.172, 6.93], [-6.158, 3.259, 6.923], [-4.614, -6.533, 6.932], [-7.695, -2.181, 6.941], [-3.076, -5.445, 6.932], [-1.545, -2.175, 6.945], [-6.164, -1.084, 6.935], [-3.078, -1.08, 6.938], [-6.142, -4.362, 8.444], [-4.61, -3.257, 8.452], [-3.079, -8.72, 8.456], [-4.627, 1.085, 8.48], [-3.075, -4.356, 8.469], [-4.606, -7.627, 8.475], [-6.176, 0.011, 8.476], [-3.077, 0.016, 8.478], [-7.69, -3.283, 8.486], [-1.557, -3.251, 8.505], [-6.136, -5.506, 9.938], [-6.179, 3.23, 9.977], [-4.627, -2.128, 9.98], [-6.178, -1.099, 9.995], [-3.045, -5.478, 10.0], [-4.622, 2.174, 10.022], [-4.58, -6.556, 10.03], [-3.088, -1.048, 10.04], [-7.672, -2.218, 10.052], [-1.578, -2.179, 10.083], [-4.659, -3.248, 11.382], [-6.057, -4.414, 11.416], [-6.11, 4.298, 11.481], [-3.222, -4.378, 11.495], [-6.162, -0.039, 11.553], [-4.693, 1.165, 11.579], [-7.674, -3.345, 11.583], [-3.064, 0.05, 11.598], [-4.571, -7.569, 11.596], [-1.529, -3.255, 11.63], [-6.296, 2.045, 13.275], [-4.552, -5.853, 13.351], [-7.976, -2.215, 13.449], [-7.355, -4.747, 13.463], [-4.93, -3.052, 13.476], [-2.25, -4.007, 13.666], [-1.043, 0.35, 13.655], [-3.043, -1.368, 13.703], [-3.823, 1.268, 13.688], [-5.854, -0.724, 13.881], [-6.741, -3.26, 15.564], [-6.128, -5.888, 15.623], [-4.011, -4.195, 15.649], [-3.407, -6.798, 15.646], [-5.792, 3.634, 15.671], [-1.759, -2.432, 15.768], [-5.276, 1.044, 15.778], [-2.483, 0.185, 15.814], [-7.468, -0.695, 15.903], [-4.513, -1.595, 15.96], [-7.9, -2.215, 17.996], [-5.142, -3.094, 18.006], [-2.4, -3.904, 18.007], [-7.274, -4.77, 17.883], [-4.52, -5.675, 17.926], [-6.362, 2.212, 18.007], [-3.61, 1.352, 17.968], [-0.788, 0.441, 17.942], [-5.764, -0.438, 18.011], [-2.939, -1.293, 18.041], [-6.776, -3.299, 20.214], [-3.974, -4.208, 20.217], [-7.371, -0.714, 20.212], [-6.135, -5.876, 20.187], [-3.387, -6.76, 20.16], [-5.199, 1.047, 20.127], [-2.448, 0.224, 20.176], [-5.804, 3.675, 20.21], [-4.604, -1.584, 20.182], [-1.788, -2.438, 20.185]]}, "structure_relaxed_in_r2scan": {"lattice_angstrom": [[-6.157, 4.354, 0.0], [-3.079, -8.707, 0.0], [-0.533, -3.25, 38.171]], "species": ["Re", "Re", "Re", "Re", "Re", "Re", "Re", "Re", "Re", "Re", "Re", "Re", "Re", "Re", "Re", "Re", "Re", "Re", "Re", "Re", "C", "C", "Si", "C", "C", "Si", "Si", "Si", "Si", "C", "Si", "Si", "Si", "C", "Si", "C", "Si", "C", "C", "C", "C", "C", "Si", "Si", "C", "C", "Si", "Si", "C", "Si", "C", "C", "Si", "Si", "C", "Si", "C", "C", "Si", "Si", "Si", "C", "Si", "C", "Si", "C", "Si", "C", "Si", "C", "Si", "C", "Si", "C", "Si", "C", "Si", "C", "Si", "C", "Si", "C", "Si", "C", "Si", "C", "Si", "C", "Si", "C", "Si", "C", "Si", "C", "Si", "C", "Si", "C", "Si", "C", "Si", "C", "Si", "C", "Si", "C", "Si", "C", "Si", "C", "Si", "C", "Si", "C", "Si", "C", "Si", "C", "Si", "C", "Si", "C", "Si", "C", "Si", "C", "Si", "C", "Si", "C", "Si", "C", "Si", "C", "Si", "C", "Si", "C", "Si", "C", "Si", "C", "Si", "C", "Si", "Si", "C", "Si", "C", "C", "Si", "C", "Si", "C", "Si", "C", "Si", "Si", "C", "C", "C", "C", "Si", "C", "C", "Si", "Si", "C", "Si", "Si", "C", "Si", "Si", "Si", "Si", "C", "C", "Si", "C", "C", "Re", "Re", "Re", "Re", "Re", "Re", "Re", "Re", "Re", "Re", "Re", "Re", "Re", "Re", "Re", "Re", "Re", "Re", "Re", "Re", "Re", "Re", "Re", "Re", "Re", "Re", "Re", "Re", "Re", "Re", "Re", "Re", "Re", "Re", "Re", "Re", "Re", "Re", "Re", "Re"], "cartesian_positions_angstrom": [[-5.474, -6.803, -15.793], [-3.38, -5.013, -15.817], [-6.288, -4.162, -15.727], [-1.968, -0.739, -15.749], [-4.679, 0.17, -15.744], [-5.223, 2.825, -15.744], [-2.812, -7.69, -15.732], [-1.297, -3.308, -15.748], [-6.782, -1.534, -15.668], [-4.079, -2.486, -15.591], [-4.03, 1.576, -13.727], [-5.193, -5.168, -13.722], [-0.6, -1.773, -13.708], [-1.306, 0.781, -13.621], [-2.376, -6.167, -13.702], [-3.393, -0.947, -13.588], [-6.2, -0.011, -13.461], [-5.797, -2.569, -13.51], [-2.876, -3.675, -13.354], [-7.763, -4.473, -13.194], [-3.017, -5.369, -11.624], [-6.09, -1.169, -11.588], [-4.6, -6.48, -11.607], [-6.152, 3.312, -11.607], [-6.251, -5.407, -11.642], [-1.677, -2.206, -11.52], [-7.624, -2.225, -11.481], [-4.706, 2.144, -11.472], [-4.47, -2.205, -11.453], [-3.083, -1.043, -11.416], [-0.043, 0.018, -10.054], [-6.132, -0.045, -10.036], [-3.026, -4.371, -10.043], [-4.626, -7.559, -10.026], [-6.166, -4.365, -10.034], [-1.492, -3.289, -9.997], [-3.08, 0.053, -9.991], [-7.712, -3.293, -9.971], [-4.597, -3.33, -9.982], [-4.64, 1.077, -9.962], [-6.175, 3.286, -8.488], [-6.148, -1.112, -8.482], [-4.614, -6.502, -8.47], [-1.531, -2.178, -8.469], [-3.06, -5.443, -8.478], [-6.169, -5.442, -8.48], [-4.604, -2.192, -8.462], [-4.639, 2.193, -8.456], [-3.071, -1.083, -8.466], [-7.694, -2.185, -8.448], [-4.619, -7.61, -6.937], [-1.536, -3.268, -6.93], [-6.155, -0.004, -6.937], [-3.084, -8.702, -6.933], [-4.622, 1.091, -6.927], [-3.073, -4.355, -6.934], [-7.696, -3.269, -6.917], [-4.612, -3.269, -6.922], [-6.157, -4.353, -6.931], [-3.077, 0.002, -6.926], [-4.618, -2.177, -5.386], [-6.157, -5.443, -5.391], [-4.619, 2.177, -5.388], [-6.158, -1.088, -5.393], [-1.539, -2.179, -5.39], [-3.076, -5.442, -5.391], [-4.617, -6.529, -5.39], [-3.078, -1.088, -5.387], [-7.696, -2.178, -5.384], [-6.159, 3.265, -5.392], [-3.079, 0.0, -3.848], [-4.618, -3.265, -3.848], [-6.157, -4.354, -3.848], [-4.618, 1.088, -3.848], [0.0, 0.0, -3.848], [-1.539, -3.265, -3.848], [-3.079, -4.354, -3.848], [-1.539, 1.088, -3.848], [-6.157, 0.0, -3.848], [-7.696, -3.265, -3.848], [-4.618, -6.531, -2.309], [-3.079, -1.088, -2.309], [-4.618, -2.177, -2.309], [-6.157, -5.442, -2.309], [-7.696, -2.177, -2.309], [-6.157, 3.265, -2.309], [-1.539, -2.177, -2.309], [-3.079, -5.442, -2.309], [-4.618, 2.177, -2.309], [-6.157, -1.088, -2.309], [-3.079, -4.354, -0.77], [-1.539, 1.088, -0.77], [-3.079, 0.0, -0.77], [-4.618, -3.265, -0.77], [-6.157, 0.0, -0.77], [-7.696, -3.265, -0.77], [0.0, 0.0, -0.77], [-1.539, -3.265, -0.77], [-6.157, -4.354, -0.77], [-4.618, 1.088, -0.77], [-1.539, -2.177, 0.77], [-3.079, -5.442, 0.77], [-4.618, -6.531, 0.77], [-3.079, -1.088, 0.77], [-4.618, 2.177, 0.77], [-6.157, -1.088, 0.77], [-7.696, -2.177, 0.77], [-6.157, 3.265, 0.77], [-4.618, -2.177, 0.77], [-6.157, -5.442, 0.77], [0.0, 0.0, 2.309], [-1.539, -3.265, 2.309], [-3.079, -4.354, 2.309], [-1.539, 1.088, 2.309], [-6.157, -4.354, 2.309], [-4.618, 1.088, 2.309], [-6.157, 0.0, 2.309], [-7.696, -3.265, 2.309], [-3.079, 0.0, 2.309], [-4.618, -3.265, 2.309], [-7.696, -2.177, 3.848], [-6.157, 3.265, 3.848], [-1.539, -2.177, 3.848], [-3.079, -5.442, 3.848], [-4.618, -2.177, 3.848], [-6.157, -5.442, 3.848], [-4.618, 2.177, 3.848], [-6.157, -1.088, 3.848], [-4.618, -6.531, 3.848], [-3.079, -1.088, 3.848], [-6.16, 0.002, 5.389], [-7.695, -3.265, 5.393], [0.002, -0.002, 5.387], [-1.542, -3.261, 5.396], [-3.076, 0.002, 5.39], [-4.617, -3.262, 5.385], [-6.155, -4.353, 5.383], [-4.617, 1.087, 5.39], [-3.078, -4.353, 5.388], [-1.535, 1.087, 5.389], [-4.615, -2.171, 6.923], [-6.152, -5.446, 6.915], [-4.617, 2.175, 6.93], [-6.156, 3.262, 6.922], [-4.613, -6.531, 6.929], [-7.692, -2.178, 6.938], [-3.074, -5.444, 6.926], [-1.543, -2.173, 6.943], [-6.159, -1.081, 6.932], [-3.078, -1.079, 6.938], [-6.141, -4.358, 8.446], [-4.605, -3.26, 8.451], [-3.081, -8.715, 8.454], [-4.625, 1.088, 8.477], [-3.068, -4.355, 8.463], [-4.606, -7.62, 8.474], [-6.172, 0.011, 8.475], [-3.076, 0.02, 8.478], [-7.69, -3.284, 8.485], [-1.553, -3.251, 8.496], [-6.143, -5.49, 9.946], [-6.181, 3.24, 9.979], [-4.626, -2.131, 9.974], [-6.169, -1.098, 9.99], [-3.041, -5.477, 9.99], [-4.624, 2.187, 10.016], [-4.582, -6.546, 10.028], [-3.087, -1.045, 10.044], [-7.665, -2.213, 10.044], [-1.579, -2.18, 10.074], [-4.657, -3.258, 11.381], [-6.051, -4.422, 11.448], [-6.133, 4.313, 11.489], [-3.223, -4.399, 11.502], [-6.146, -0.039, 11.546], [-4.692, 1.178, 11.578], [-7.684, -3.336, 11.624], [-3.093, 0.09, 11.586], [-4.576, -7.556, 11.603], [-1.516, -3.267, 11.618], [-6.276, 2.07, 13.243], [-4.536, -5.826, 13.34], [-8.05, -2.158, 13.434], [-7.375, -4.737, 13.526], [-4.983, -2.996, 13.464], [-2.241, -3.934, 13.675], [-1.07, 0.356, 13.678], [-3.088, -1.376, 13.673], [-3.821, 1.3, 13.734], [-5.898, -0.714, 13.878], [-6.808, -3.18, 15.58], [-6.154, -5.82, 15.643], [-4.067, -4.138, 15.636], [-3.444, -6.748, 15.675], [-5.823, 3.712, 15.691], [-1.771, -2.37, 15.717], [-5.292, 1.098, 15.757], [-2.502, 0.254, 15.828], [-7.493, -0.623, 15.937], [-4.534, -1.521, 15.943], [-7.948, -2.208, 18.015], [-5.212, -3.106, 18.012], [-2.47, -3.914, 18.012], [-7.346, -4.809, 17.912], [-4.561, -5.664, 17.96], [-6.427, 2.182, 18.018], [-3.685, 1.33, 17.989], [-0.868, 0.437, 18.029], [-5.792, -0.478, 17.994], [-2.981, -1.308, 18.028], [-6.811, -3.29, 20.182], [-4.017, -4.152, 20.242], [-7.408, -0.683, 20.18], [-6.181, -5.881, 20.185], [-3.431, -6.722, 20.162], [-5.27, 1.066, 20.123], [-2.508, 0.244, 20.201], [-5.846, 3.702, 20.19], [-4.624, -1.552, 20.164], [-1.819, -2.416, 20.191]]}}, {"contact_face": "(10-11)", "contact_strains_percent": [2.7, -6.5], "area_angstrom2": 26.8, "formula": "C28Re24Si28", "electron_barrier_eV": 0.23, "hole_barrier_eV": 1.99, "interface_energy_J_per_m2": 2.55, "k_mesh": [6, 6, 1], "largest_force_eV_per_angstrom": 0.142, "relaxation_settled": true, "thickest_mixed_layer_angstrom": 0.0, "contact_atoms": 24, "contact_atoms_over_3.6_angstrom_from_the_semiconductors": 16, "structure_from_the_learned_potential": {"lattice_angstrom": [[3.079, 4.354, 0.0], [-3.079, 4.354, 0.0], [2.097, 0.118, 34.5]], "species": ["Re", "Re", "Re", "Re", "Re", "Re", "Re", "Re", "C", "Si", "C", "Si", "Si", "Si", "C", "C", "C", "C", "Si", "Si", "Si", "C", "Si", "C", "Si", "C", "Si", "C", "Si", "C", "Si", "C", "Si", "C", "Si", "C", "Si", "C", "Si", "C", "Si", "C", "Si", "C", "Si", "C", "Si", "C", "Si", "C", "Si", "C", "Si", "Si", "C", "C", "C", "C", "Si", "Si", "Si", "C", "Si", "C", "Re", "Re", "Re", "Re", "Re", "Re", "Re", "Re", "Re", "Re", "Re", "Re", "Re", "Re", "Re", "Re"], "cartesian_positions_angstrom": [[0.57, 4.998, -14.149], [-0.944, 2.812, -14.131], [0.08, 0.303, -13.894], [1.67, 2.442, -13.864], [-1.097, 4.641, -12.127], [0.626, 6.734, -11.964], [1.578, 4.242, -11.798], [0.133, 2.081, -11.571], [1.453, 5.728, -10.168], [0.167, 8.408, -10.078], [-1.628, 5.381, -10.017], [0.025, 4.405, -9.926], [1.526, 2.15, -8.504], [-1.522, 2.186, -8.472], [0.011, 3.28, -8.439], [-0.019, 7.574, -8.439], [1.549, 5.442, -6.946], [-1.547, 5.436, -6.945], [-0.002, -0.009, -6.926], [0.001, 4.365, -6.902], [-1.542, 6.527, -5.389], [-0.002, 7.615, -5.392], [-1.537, 2.179, -5.386], [0.002, 3.266, -5.386], [-3.079, 4.354, -3.848], [-1.539, 5.442, -3.848], [0.0, 4.354, -3.848], [1.539, 5.442, -3.848], [-1.539, 6.531, -2.309], [0.0, 7.619, -2.309], [-1.539, 2.177, -2.309], [0.0, 3.265, -2.309], [-3.079, 4.354, -0.77], [-1.539, 5.442, -0.77], [0.0, 4.354, -0.77], [1.539, 5.442, -0.77], [-1.539, 6.531, 0.77], [0.0, 7.619, 0.77], [-1.539, 2.177, 0.77], [0.0, 3.265, 0.77], [-3.079, 4.354, 2.309], [-1.539, 5.442, 2.309], [0.0, 4.354, 2.309], [1.539, 5.442, 2.309], [-1.539, 6.531, 3.848], [0.0, 7.619, 3.848], [-1.539, 2.177, 3.848], [0.0, 3.265, 3.848], [-3.084, 4.352, 5.394], [-1.539, 5.433, 5.384], [0.004, 4.351, 5.384], [1.537, 5.446, 5.392], [1.537, 2.162, 6.908], [-1.536, 2.188, 6.919], [0.01, 3.26, 6.932], [-0.01, 7.615, 6.961], [-1.531, 5.378, 8.432], [1.54, 5.465, 8.46], [0.022, 4.342, 8.476], [3.055, 4.348, 8.51], [-1.533, 6.47, 9.892], [0.116, 3.294, 9.985], [1.497, 6.518, 10.03], [-0.026, 7.665, 10.139], [1.459, 4.473, 11.64], [-0.022, 2.256, 11.885], [-0.456, 6.29, 12.07], [-2.101, 4.155, 12.073], [-0.105, 4.114, 13.852], [1.46, 6.266, 13.905], [2.497, 3.745, 14.116], [1.002, 1.546, 14.222], [-1.752, 3.72, 16.024], [-0.179, 5.89, 16.06], [-0.676, 1.154, 16.34], [0.849, 3.344, 16.319], [-1.824, 5.51, 18.172], [-0.28, 7.678, 18.198], [-0.755, 2.939, 18.486], [0.77, 5.114, 18.489]]}, "structure_relaxed_in_r2scan": {"lattice_angstrom": [[3.079, 4.354, 0.0], [-3.079, 4.354, 0.0], [2.115, 0.534, 34.624]], "species": ["Re", "Re", "Re", "Re", "Re", "Re", "Re", "Re", "C", "Si", "C", "Si", "Si", "Si", "C", "C", "C", "C", "Si", "Si", "Si", "C", "Si", "C", "Si", "C", "Si", "C", "Si", "C", "Si", "C", "Si", "C", "Si", "C", "Si", "C", "Si", "C", "Si", "C", "Si", "C", "Si", "C", "Si", "C", "Si", "C", "Si", "C", "Si", "Si", "C", "C", "C", "C", "Si", "Si", "Si", "C", "Si", "C", "Re", "Re", "Re", "Re", "Re", "Re", "Re", "Re", "Re", "Re", "Re", "Re", "Re", "Re", "Re", "Re"], "cartesian_positions_angstrom": [[0.573, 4.928, -14.18], [-0.918, 2.72, -14.169], [0.136, 0.154, -14.016], [1.644, 2.36, -13.937], [-1.248, 4.683, -12.081], [0.687, 6.655, -12.032], [1.641, 4.24, -11.916], [0.148, 2.289, -11.555], [1.561, 5.542, -10.104], [0.052, 8.628, -9.995], [-1.608, 5.45, -10.014], [0.018, 4.357, -9.979], [1.534, 2.172, -8.492], [-1.53, 2.176, -8.494], [-0.001, 3.275, -8.434], [-0.006, 7.588, -8.451], [1.543, 5.446, -6.942], [-1.548, 5.45, -6.934], [0.0, 0.0, -6.925], [-0.005, 4.37, -6.912], [-1.544, 6.534, -5.388], [-0.002, 7.618, -5.389], [-1.538, 2.181, -5.39], [-0.001, 3.273, -5.385], [-3.079, 4.354, -3.848], [-1.539, 5.442, -3.848], [0.0, 4.354, -3.848], [1.539, 5.442, -3.848], [-1.539, 6.531, -2.309], [0.0, 7.619, -2.309], [-1.539, 2.177, -2.309], [0.0, 3.265, -2.309], [-3.079, 4.354, -0.77], [-1.539, 5.442, -0.77], [0.0, 4.354, -0.77], [1.539, 5.442, -0.77], [-1.539, 6.531, 0.77], [0.0, 7.619, 0.77], [-1.539, 2.177, 0.77], [0.0, 3.265, 0.77], [-3.079, 4.354, 2.309], [-1.539, 5.442, 2.309], [0.0, 4.354, 2.309], [1.539, 5.442, 2.309], [-1.539, 6.531, 3.848], [0.0, 7.619, 3.848], [-1.539, 2.177, 3.848], [0.0, 3.265, 3.848], [-3.083, 4.352, 5.396], [-1.538, 5.432, 5.384], [0.005, 4.35, 5.388], [1.538, 5.444, 5.382], [1.536, 2.166, 6.922], [-1.536, 2.194, 6.91], [0.011, 3.264, 6.927], [-0.012, 7.619, 6.951], [-1.532, 5.393, 8.45], [1.536, 5.461, 8.436], [0.018, 4.343, 8.475], [3.061, 4.353, 8.505], [-1.529, 6.439, 9.983], [0.108, 3.272, 9.969], [1.503, 6.537, 10.002], [-0.028, 7.691, 10.116], [1.566, 4.482, 11.604], [-0.088, 2.419, 11.914], [-0.194, 6.401, 12.044], [-2.074, 4.397, 12.045], [-0.072, 4.26, 13.902], [1.536, 6.354, 14.021], [2.584, 3.894, 14.108], [1.069, 1.741, 14.172], [-1.701, 3.905, 16.085], [-0.182, 6.113, 16.074], [-0.581, 1.369, 16.377], [0.904, 3.607, 16.331], [-1.785, 5.755, 18.248], [-0.267, 7.939, 18.276], [-0.685, 3.214, 18.538], [0.826, 5.433, 18.521]]}}, {"contact_face": "(10-11)", "contact_strains_percent": [1.7, -5.6], "area_angstrom2": 67.0, "formula": "C68Re60Si70", "electron_barrier_eV": 0.4, "hole_barrier_eV": 1.82, "interface_energy_J_per_m2": 2.64, "rough_electron_barriers_at_the_semiconductors_upper_and_lower_faces_from_the_field_in_its_middle_eV": [0.34, 0.47], "k_mesh": [6, 2, 1], "largest_force_eV_per_angstrom": 0.075, "relaxation_settled": true, "thickest_mixed_layer_angstrom": 0.0, "contact_atoms": 60, "contact_atoms_over_3.6_angstrom_from_the_semiconductors": 39, "structure_from_the_learned_potential": {"lattice_angstrom": [[3.079, 4.354, 0.0], [-9.236, 8.707, 0.0], [-0.196, -0.092, 34.416]], "species": ["Re", "Re", "Re", "Re", "Re", "Re", "Re", "Re", "Re", "Re", "Re", "Re", "Re", "Re", "Re", "Re", "Re", "Re", "Re", "Re", "C", "Si", "C", "C", "Si", "C", "C", "Si", "Si", "Si", "Si", "Si", "C", "Si", "Si", "Si", "C", "C", "C", "C", "C", "C", "C", "Si", "C", "C", "Si", "Si", "Si", "Si", "Si", "C", "Si", "C", "Si", "C", "Si", "C", "Si", "C", "Si", "C", "Si", "C", "Si", "C", "Si", "C", "Si", "C", "Si", "C", "Si", "C", "Si", "C", "Si", "C", "Si", "C", "Si", "C", "Si", "C", "Si", "C", "Si", "C", "Si", "C", "Si", "C", "Si", "C", "Si", "C", "Si", "C", "Si", "C", "Si", "C", "Si", "C", "Si", "C", "Si", "C", "Si", "C", "Si", "C", "Si", "C", "Si", "C", "Si", "C", "Si", "C", "Si", "C", "Si", "C", "Si", "C", "Si", "C", "Si", "C", "Si", "Si", "Si", "C", "C", "Si", "C", "Si", "C", "C", "C", "C", "C", "Si", "Si", "C", "Si", "C", "Si", "Si", "Si", "Si", "C", "Si", "Si", "C", "C", "Si", "Re", "Re", "Re", "Re", "Re", "Re", "Re", "Re", "Re", "Re", "Re", "Re", "Re", "Re", "Re", "Re", "Re", "Re", "Re", "Re", "Re", "Re", "Re", "Re", "Re", "Re", "Re", "Re", "Re", "Re", "Re", "Re", "Re", "Re", "Re", "Re", "Re", "Re", "Re", "Re"], "cartesian_positions_angstrom": [[-7.264, 8.058, -14.464], [2.616, 4.591, -14.433], [-2.364, 6.374, -14.155], [-4.85, 7.297, -14.186], [0.147, 5.52, -14.163], [-0.879, 2.902, -13.903], [-3.38, 3.849, -13.826], [-5.264, 9.978, -13.894], [-7.687, 10.794, -13.904], [-2.768, 9.074, -13.802], [-8.144, 8.739, -12.223], [-4.1, 5.797, -12.098], [-1.433, 4.825, -12.089], [1.511, 4.336, -12.14], [-6.675, 6.654, -12.046], [-1.923, 7.385, -11.782], [-4.529, 8.459, -11.79], [-2.467, 2.364, -11.779], [-6.281, 10.678, -11.479], [0.113, 2.332, -11.431], [-4.466, 10.087, -10.266], [-6.352, 8.368, -10.222], [-7.74, 9.778, -10.059], [1.573, 5.479, -10.038], [-3.043, 4.27, -10.021], [-4.523, 5.406, -10.001], [-1.532, 5.446, -9.982], [-6.205, 12.953, -9.984], [-2.992, 8.735, -9.943], [0.011, 4.375, -9.936], [-4.592, 6.533, -8.52], [-4.607, 10.867, -8.51], [-6.159, 7.619, -8.504], [-1.54, 6.539, -8.49], [-7.711, 10.846, -8.456], [-1.533, 2.177, -8.45], [-3.081, 7.635, -8.436], [-3.059, 3.232, -8.437], [-6.17, 11.929, -8.438], [0.011, 3.252, -8.419], [-4.619, 9.793, -6.964], [-4.615, 5.454, -6.949], [-1.54, 5.447, -6.938], [-6.155, 8.701, -6.954], [-7.702, 9.774, -6.93], [1.547, 5.432, -6.926], [-3.077, 4.358, -6.926], [-3.068, 8.715, -6.914], [-0.006, -0.014, -6.903], [-0.003, 4.364, -6.897], [-4.616, 10.881, -5.397], [-6.156, 7.62, -5.407], [-1.54, 6.534, -5.389], [-3.078, 3.267, -5.388], [-4.613, 6.53, -5.395], [-3.078, 7.624, -5.384], [-7.699, 10.878, -5.383], [-6.159, 11.961, -5.384], [-1.541, 2.18, -5.382], [0.001, 3.261, -5.381], [-6.157, 8.708, -3.848], [-4.618, 9.796, -3.848], [-3.079, 4.354, -3.848], [-1.539, 5.442, -3.848], [-3.079, 8.708, -3.848], [-4.618, 5.442, -3.848], [-9.236, 8.708, -3.848], [-7.696, 9.796, -3.848], [0.0, 4.354, -3.848], [1.539, 5.442, -3.848], [-4.618, 10.884, -2.309], [-6.157, 7.619, -2.309], [-1.539, 6.531, -2.309], [-3.079, 3.265, -2.309], [-4.618, 6.531, -2.309], [-3.079, 7.619, -2.309], [-7.696, 10.884, -2.309], [-6.157, 11.973, -2.309], [-1.539, 2.177, -2.309], [0.0, 3.265, -2.309], [-6.157, 8.708, -0.77], [-4.618, 9.796, -0.77], [-3.079, 4.354, -0.77], [-1.539, 5.442, -0.77], [-3.079, 8.708, -0.77], [-4.618, 5.442, -0.77], [-9.236, 8.708, -0.77], [-7.696, 9.796, -0.77], [0.0, 4.354, -0.77], [1.539, 5.442, -0.77], [-4.618, 10.884, 0.77], [-6.157, 7.619, 0.77], [-1.539, 6.531, 0.77], [-3.079, 3.265, 0.77], [-4.618, 6.531, 0.77], [-3.079, 7.619, 0.77], [-7.696, 10.884, 0.77], [-6.157, 11.973, 0.77], [-1.539, 2.177, 0.77], [0.0, 3.265, 0.77], [-6.157, 8.708, 2.309], [-4.618, 9.796, 2.309], [-3.079, 4.354, 2.309], [-1.539, 5.442, 2.309], [-3.079, 8.708, 2.309], [-4.618, 5.442, 2.309], [-9.236, 8.708, 2.309], [-7.696, 9.796, 2.309], [0.0, 4.354, 2.309], [1.539, 5.442, 2.309], [-4.618, 10.884, 3.848], [-6.157, 7.619, 3.848], [-1.539, 6.531, 3.848], [-3.079, 3.265, 3.848], [-4.618, 6.531, 3.848], [-3.079, 7.619, 3.848], [-7.696, 10.884, 3.848], [-6.157, 11.973, 3.848], [-1.539, 2.177, 3.848], [0.0, 3.265, 3.848], [-6.169, 8.699, 5.41], [-4.63, 9.792, 5.404], [-3.075, 4.362, 5.367], [-1.534, 5.441, 5.373], [-3.081, 8.722, 5.382], [-4.614, 5.451, 5.378], [-9.23, 8.694, 5.422], [-7.696, 9.793, 5.399], [0.003, 4.344, 5.376], [1.54, 5.425, 5.375], [-1.533, 6.558, 6.872], [-4.614, 6.557, 6.896], [-1.533, 2.153, 6.89], [-3.065, 3.266, 6.9], [-0.002, 3.236, 6.912], [-7.682, 10.867, 6.944], [-3.069, 7.643, 6.935], [-4.649, 10.854, 6.969], [-6.186, 7.588, 6.974], [-6.15, 11.971, 7.013], [-1.525, 5.45, 8.39], [1.543, 5.379, 8.402], [-4.589, 5.47, 8.408], [-3.07, 4.377, 8.406], [-0.009, 4.325, 8.417], [-4.665, 9.714, 8.485], [-3.063, 8.746, 8.48], [-7.674, 9.808, 8.497], [-6.184, 8.594, 8.598], [-9.204, 8.674, 8.656], [-1.503, 6.541, 9.9], [-1.6, 2.066, 9.902], [-3.04, 3.284, 9.927], [-4.545, 6.568, 9.946], [-7.64, 10.966, 10.016], [-0.1, 3.307, 10.019], [-3.007, 7.714, 10.058], [-4.883, 10.4, 10.208], [-5.882, 12.317, 11.299], [-1.7, 4.369, 11.361], [-6.26, 7.148, 11.474], [-4.575, 4.688, 11.541], [0.904, 4.418, 11.6], [-6.805, 9.668, 11.879], [-0.195, 1.959, 11.923], [-4.118, 8.828, 11.952], [-2.807, 6.63, 12.066], [-0.105, 6.688, 12.052], [-4.978, 10.83, 13.578], [1.807, 2.972, 13.613], [-5.577, 5.601, 13.736], [-3.129, 4.65, 13.809], [-0.675, 3.892, 13.779], [-8.466, 9.139, 13.926], [-5.968, 8.231, 13.962], [1.364, 5.673, 14.083], [-1.157, 6.519, 14.319], [-3.554, 7.432, 14.312], [-6.655, 10.152, 15.739], [-4.201, 9.392, 15.888], [0.125, 2.318, 15.808], [-2.339, 3.196, 15.972], [-1.732, 8.471, 16.009], [-7.645, 7.651, 16.112], [-5.202, 6.762, 16.262], [2.203, 4.123, 16.125], [-0.264, 4.987, 16.274], [-2.756, 5.822, 16.351], [-8.27, 9.58, 17.926], [-5.825, 8.685, 17.982], [-1.523, 1.685, 18.012], [-0.914, 6.919, 18.121], [-3.384, 7.77, 18.102], [-6.216, 11.313, 18.228], [-3.753, 10.39, 18.329], [0.552, 3.48, 18.33], [-1.896, 4.361, 18.464], [-4.374, 5.242, 18.468]]}, "structure_relaxed_in_r2scan": {"lattice_angstrom": [[3.079, 4.354, 0.0], [-9.236, 8.707, 0.0], [-0.266, -0.127, 34.522]], "species": ["Re", "Re", "Re", "Re", "Re", "Re", "Re", "Re", "Re", "Re", "Re", "Re", "Re", "Re", "Re", "Re", "Re", "Re", "Re", "Re", "C", "Si", "C", "C", "Si", "C", "C", "Si", "Si", "Si", "Si", "Si", "C", "Si", "Si", "Si", "C", "C", "C", "C", "C", "C", "C", "Si", "C", "C", "Si", "Si", "Si", "Si", "Si", "C", "Si", "C", "Si", "C", "Si", "C", "Si", "C", "Si", "C", "Si", "C", "Si", "C", "Si", "C", "Si", "C", "Si", "C", "Si", "C", "Si", "C", "Si", "C", "Si", "C", "Si", "C", "Si", "C", "Si", "C", "Si", "C", "Si", "C", "Si", "C", "Si", "C", "Si", "C", "Si", "C", "Si", "C", "Si", "C", "Si", "C", "Si", "C", "Si", "C", "Si", "C", "Si", "C", "Si", "C", "Si", "C", "Si", "C", "Si", "C", "Si", "C", "Si", "C", "Si", "C", "Si", "C", "Si", "C", "Si", "Si", "Si", "C", "C", "Si", "C", "Si", "C", "C", "C", "C", "C", "Si", "Si", "C", "Si", "C", "Si", "Si", "Si", "Si", "C", "Si", "Si", "C", "C", "Si", "Re", "Re", "Re", "Re", "Re", "Re", "Re", "Re", "Re", "Re", "Re", "Re", "Re", "Re", "Re", "Re", "Re", "Re", "Re", "Re", "Re", "Re", "Re", "Re", "Re", "Re", "Re", "Re", "Re", "Re", "Re", "Re", "Re", "Re", "Re", "Re", "Re", "Re", "Re", "Re"], "cartesian_positions_angstrom": [[-7.182, 7.953, -14.486], [2.668, 4.443, -14.47], [-2.285, 6.295, -14.152], [-4.784, 7.194, -14.202], [0.235, 5.43, -14.149], [-0.759, 2.817, -13.965], [-3.29, 3.745, -13.884], [-5.169, 9.964, -13.949], [-7.602, 10.65, -13.902], [-2.688, 9.009, -13.848], [-8.146, 8.568, -12.259], [-4.062, 5.582, -12.102], [-1.406, 4.676, -12.086], [1.484, 4.153, -12.176], [-6.611, 6.556, -11.959], [-1.911, 7.244, -11.762], [-4.548, 8.345, -11.896], [-2.458, 2.226, -11.82], [-6.273, 10.563, -11.504], [0.134, 2.168, -11.441], [-4.468, 9.983, -10.252], [-6.351, 8.373, -10.209], [-7.727, 9.791, -10.005], [1.595, 5.496, -10.024], [-3.054, 4.267, -10.066], [-4.559, 5.41, -10.014], [-1.523, 5.472, -10.033], [-6.189, 12.945, -10.002], [-2.994, 8.667, -9.985], [0.042, 4.355, -9.974], [-4.6, 6.527, -8.517], [-4.613, 10.848, -8.516], [-6.169, 7.607, -8.494], [-1.534, 6.528, -8.51], [-7.707, 10.859, -8.439], [-1.527, 2.186, -8.446], [-3.081, 7.616, -8.436], [-3.059, 3.242, -8.46], [-6.163, 11.93, -8.436], [0.013, 3.269, -8.416], [-4.62, 9.78, -6.96], [-4.618, 5.448, -6.947], [-1.538, 5.45, -6.941], [-6.162, 8.696, -6.95], [-7.701, 9.779, -6.912], [1.549, 5.439, -6.917], [-3.075, 4.36, -6.941], [-3.071, 8.705, -6.922], [-0.001, -0.011, -6.906], [-0.001, 4.369, -6.899], [-4.616, 10.878, -5.402], [-6.156, 7.615, -5.399], [-1.54, 6.534, -5.395], [-3.078, 3.27, -5.391], [-4.614, 6.528, -5.399], [-3.078, 7.622, -5.381], [-7.698, 10.88, -5.381], [-6.157, 11.962, -5.379], [-1.539, 2.182, -5.383], [0.002, 3.265, -5.375], [-6.157, 8.708, -3.848], [-4.618, 9.796, -3.848], [-3.079, 4.354, -3.848], [-1.539, 5.442, -3.848], [-3.079, 8.708, -3.848], [-4.618, 5.442, -3.848], [-9.236, 8.708, -3.848], [-7.696, 9.796, -3.848], [0.0, 4.354, -3.848], [1.539, 5.442, -3.848], [-4.618, 10.884, -2.309], [-6.157, 7.619, -2.309], [-1.539, 6.531, -2.309], [-3.079, 3.265, -2.309], [-4.618, 6.531, -2.309], [-3.079, 7.619, -2.309], [-7.696, 10.884, -2.309], [-6.157, 11.973, -2.309], [-1.539, 2.177, -2.309], [0.0, 3.265, -2.309], [-6.157, 8.708, -0.77], [-4.618, 9.796, -0.77], [-3.079, 4.354, -0.77], [-1.539, 5.442, -0.77], [-3.079, 8.708, -0.77], [-4.618, 5.442, -0.77], [-9.236, 8.708, -0.77], [-7.696, 9.796, -0.77], [0.0, 4.354, -0.77], [1.539, 5.442, -0.77], [-4.618, 10.884, 0.77], [-6.157, 7.619, 0.77], [-1.539, 6.531, 0.77], [-3.079, 3.265, 0.77], [-4.618, 6.531, 0.77], [-3.079, 7.619, 0.77], [-7.696, 10.884, 0.77], [-6.157, 11.973, 0.77], [-1.539, 2.177, 0.77], [0.0, 3.265, 0.77], [-6.157, 8.708, 2.309], [-4.618, 9.796, 2.309], [-3.079, 4.354, 2.309], [-1.539, 5.442, 2.309], [-3.079, 8.708, 2.309], [-4.618, 5.442, 2.309], [-9.236, 8.708, 2.309], [-7.696, 9.796, 2.309], [0.0, 4.354, 2.309], [1.539, 5.442, 2.309], [-4.618, 10.884, 3.848], [-6.157, 7.619, 3.848], [-1.539, 6.531, 3.848], [-3.079, 3.265, 3.848], [-4.618, 6.531, 3.848], [-3.079, 7.619, 3.848], [-7.696, 10.884, 3.848], [-6.157, 11.973, 3.848], [-1.539, 2.177, 3.848], [0.0, 3.265, 3.848], [-6.165, 8.706, 5.409], [-4.626, 9.797, 5.404], [-3.078, 4.356, 5.374], [-1.537, 5.436, 5.37], [-3.082, 8.716, 5.386], [-4.619, 5.445, 5.366], [-9.225, 8.702, 5.423], [-7.69, 9.801, 5.397], [0.002, 4.344, 5.382], [1.541, 5.427, 5.379], [-1.538, 6.538, 6.885], [-4.622, 6.544, 6.886], [-1.536, 2.152, 6.908], [-3.072, 3.253, 6.904], [-0.0, 3.239, 6.916], [-7.676, 10.882, 6.947], [-3.075, 7.623, 6.922], [-4.64, 10.867, 6.972], [-6.18, 7.599, 6.966], [-6.144, 11.985, 7.003], [-1.538, 5.426, 8.398], [1.524, 5.399, 8.435], [-4.603, 5.444, 8.375], [-3.088, 4.358, 8.417], [-0.015, 4.318, 8.436], [-4.632, 9.732, 8.488], [-3.065, 8.716, 8.467], [-7.672, 9.834, 8.509], [-6.164, 8.657, 8.552], [-9.2, 8.693, 8.659], [-1.54, 6.468, 9.96], [-1.626, 2.073, 9.972], [-3.101, 3.326, 9.997], [-4.556, 6.502, 9.933], [-7.632, 10.95, 10.075], [-0.101, 3.295, 10.043], [-3.018, 7.695, 10.05], [-4.796, 10.383, 10.238], [-5.805, 12.274, 11.345], [-1.603, 4.334, 11.44], [-6.182, 7.128, 11.564], [-4.555, 4.524, 11.46], [0.973, 4.364, 11.635], [-6.701, 9.65, 11.867], [-0.166, 1.906, 11.97], [-4.023, 8.81, 11.964], [-2.969, 6.482, 12.08], [-0.083, 6.609, 12.079], [-4.932, 10.769, 13.618], [1.797, 2.888, 13.669], [-5.507, 5.522, 13.804], [-3.133, 4.518, 13.828], [-0.683, 3.807, 13.884], [-8.429, 9.046, 13.886], [-5.919, 8.14, 13.989], [1.39, 5.584, 14.105], [-1.132, 6.45, 14.337], [-3.475, 7.386, 14.36], [-6.62, 10.073, 15.763], [-4.176, 9.311, 15.926], [0.14, 2.178, 15.886], [-2.338, 3.065, 16.042], [-1.69, 8.387, 16.1], [-7.607, 7.61, 16.137], [-5.179, 6.674, 16.298], [2.237, 4.036, 16.162], [-0.244, 4.873, 16.311], [-2.724, 5.725, 16.43], [-8.252, 9.449, 17.994], [-5.792, 8.576, 18.046], [-1.523, 1.562, 18.104], [-0.912, 6.794, 18.221], [-3.374, 7.639, 18.178], [-6.203, 11.208, 18.267], [-3.737, 10.296, 18.36], [0.559, 3.36, 18.376], [-1.88, 4.258, 18.519], [-4.367, 5.11, 18.546]]}}], "notes_on_the_results": {"notes": ["the search could add or remove atoms at the chemical potentials given, as if from a reservoir, and the interface energy includes what that gained; had the two crystals been their only source, with pure elements left over, the same cells would give 2.67 J/m², or less if those elements reacted in turn"]}, "run_times": ["structure search with the learned potential PET-MAD, 4 runs (80 to 220 atoms): 435 to 1,204 s each on 16 vCPUs (AMD EPYC, Intel Xeon).", "r²SCAN relaxation in our DFT code, 4 runs (80 to 220 atoms): 218 to 1,190 s each on 16 vCPUs (AMD EPYC, Intel Xeon).", "r²SCAN single point in our DFT code (190 atoms): 795 s on 16 vCPUs (Intel Xeon).", "r²SCAN single point in our DFT code, 3 runs (80 to 220 atoms): 144 to 262 s each on 16 vCPUs (AMD EPYC, Intel Xeon)."]}